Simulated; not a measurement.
{"formula": "La4Ir2S", "space_group": "C2/m", "property": "Mössbauer parameters", "of": {"nucleus": "193Ir"}, "method": {"name": "r²SCAN", "program": "dft", "known_error": "These runs use's own PAW data, which differ from the ground state's."}, "notes": ["Spin–orbit coupling is left out, which can move the gradients at and beside Ir. In our tests it moved some heavy elements' by next to nothing, and Bi's in Bi₂Se₃ by over half."], "structure": {"cell": {"a": 15.585, "b": 4.192, "c": 7.272, "beta": 115.25}, "sites": [["La", "4i", 0.1345, 0, 0.4533], ["La", "4i", 0.3542, 0, 0.9956], ["Ir", "4i", 0.2705, 0, 0.276], ["S", "2a", 0, 0, 0]], "relaxed_in": "r²SCAN", "starting_structure": "a calculated one from the Alexandria database"}, "values": {"sites": {"Ir": {"isomer_shift_mm_per_s": 3.6, "quadrupole_splitting_mm_per_s": -1.25, "Vzz_1e21_V_per_m2": -8.08, "asymmetry": 0.21, "Vzz_axis": "at 69° to its shortest bond (to La)"}}}, "ground_state": {"method": "r²SCAN", "program": "dft", "energy_above_hull_meV_per_atom": 95, "magnetic_order": "none"}, "notes_on_the_results": {"notes": ["The parameters are for atoms at rest. Velocities are for the γ ray of 73 keV. The splitting has the sign of eQVzz, for the ground level's tabulated quadrupole moment Q of +751 mb (Stone, IAEA, INDC(NDS)-0833, 2021).", "By Löwdin's projections in the DFT code, Ir's d orbitals hold 8.15 electrons, and dxy + dx²−y² − (dxz + dyz)/2 − dz² is −0.03, with z along the axis of Vzz. These counts move charge from anions to cations, so they compare only between sites with like neighbours, and to about 0.03 electron. A positive imbalance makes Vzz more positive, but uneven p orbitals, which aren't counted, often outweigh it.", "The isomer shift is against Ir metal, from the density at the nucleus by a straight line that is fitted to the measured shifts of 7 sites. So few sites make the known error itself unsure, and five of them are complex ions, which we calculated in salts of our own choice."]}, "run_times": {"this_property": ["r²SCAN single point with electric field gradients (7 atoms, 1,920 k-points): 46 s on 16 vCPUs (Intel Xeon).", "r²SCAN single point with electric field gradients on a coarser k-mesh as a check (7 atoms, 960 k-points): 58 s on 4 vCPUs (Intel Xeon).", "r²SCAN single point (7 atoms, 432 k-points): 14 s on 16 vCPUs (AMD EPYC).", "Together these used 20 vCPU-minutes."]}}